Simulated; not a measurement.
{"formula": "Ba3Hf2Se7", "space_group": "I4/mmm", "property": "Seebeck coefficient against doping and temperature", "of": {"carriers": "electrons"}, "method": {"name": "Boltzmann equation at a constant relaxation time, on r²SCAN's bands with spin–orbit coupling and without rVV10", "program": "The DFT code and BoltzTraP2 26.3.1", "known_error": "In our tests on 18 doped crystals with gaps under 1 eV in r²SCAN, it missed 76 measured coefficients by 24 μV/K in the median, and nine in ten by under 100. Our checks add no k-points between the lines that a note describes, so a value can occasionally be off by several times what they show, above all where many bands cross near an edge, as in a supercell."}, "notes": ["The undoped values hang on the gap, and the coefficient above all on the assumption that electrons and holes have the same relaxation time. At 300 K they hold only for a perfect crystal, since a real one's defects can outnumber so few carriers.", "Each mass is that of one parabolic band with as many electrons and the same conductivity or Seebeck coefficient. Those are of the electrons alone, and count the undoped crystal's own among them.", "While one sign of carrier conducts, the coefficient depends on how the relaxation time changes with energy, and not on its length. The second set of values has scattering in proportion to the density of states, which in doped crystals missed measurements by more, nearly always falling short, and sometimes had the wrong sign.", "The highest power factor is sought among the dopings of 10¹⁷ to 10²¹ per cm³ that give the coefficient the carriers' own sign, and leave the Fermi level within 0.5 eV of the gap.", "Doping only moves the Fermi level in the static crystal's bands, which is crude at 10²¹ per cm³. Phonon drag and polarons are left out, and whether the crystal can be so doped or so heated isn't calculated."], "caution": "Some of these results are doubtful; see the notes after them.", "structure": {"cell": {"a": 5.172, "c": 26.568}, "sites": [["Ba", "2a", 0, 0, 0], ["Ba", "4e", 0, 0, 0.1804], ["Hf", "4e", 0, 0, 0.3991], ["Se", "2b", 0, 0, 0.5], ["Se", "4e", 0, 0, 0.3008], ["Se", "8g", 0, 0.5, 0.0958]], "relaxed_in": "r²SCAN+rVV10", "starting_structure": "a calculated one from the Alexandria database"}, "values": {"net_doping_per_cm3": [1e+18, 1e+19, 1e+20, 1e+21], "seebeck_coefficient_microvolt_per_K": {"300 K": [-409, -216, -70, null], "600 K": [-483, -299, -119, null], "900 K": [-330, -326, -154, null]}, "seebeck_coefficient_with_scattering_by_density_of_states_microvolt_per_K": {"300 K": [-373, -177, -53, null], "600 K": [-448, -258, -95, null], "900 K": [-382, -299, -127, null]}, "seebeck_coefficient_by_axis_microvolt_per_K": {"a": {"300 K": [-409, -216, -70, null], "600 K": [-486, -299, -119, null], "900 K": [-353, -329, -154, null]}, "c": {"300 K": [-320, -130, -6, null], "600 K": [708, -125, -70, null], "900 K": [574, 565, -447, null]}}, "conductivity_over_relaxation_time_1e18_per_ohm_m_s": {"300 K": [0.11, 1.1, 10, null], "600 K": [0.11, 1.0, 9.6, null], "900 K": [0.37, 1.0, 9.1, null]}, "conductivity_over_relaxation_time_by_axis_1e18_per_ohm_m_s": {"a": {"300 K": [0.17, 1.7, 15, null], "600 K": [0.16, 1.6, 14, null], "900 K": [0.54, 1.6, 14, null]}, "c": {"300 K": [0.00024, 0.0018, 0.0045, null], "600 K": [0.00083, 0.001, 0.004, null], "900 K": [0.027, 0.0091, 0.0089, null]}}, "undoped_seebeck_coefficient_microvolt_per_K": {"300 K": -659, "600 K": -423, "900 K": -307}, "undoped_seebeck_coefficient_with_scattering_by_density_of_states_microvolt_per_K": {"300 K": -990, "600 K": -551, "900 K": -391}, "undoped_seebeck_coefficient_by_axis_microvolt_per_K": {"a": {"300 K": -860, "600 K": -485, "900 K": -337}, "c": {"300 K": 1240, "600 K": 728, "900 K": 563}}, "undoped_conductivity_over_relaxation_time_1e18_per_ohm_m_s": {"300 K": 2.4e-05, "600 K": 0.025, "900 K": 0.32}, "undoped_conductivity_over_relaxation_time_by_axis_1e18_per_ohm_m_s": {"a": {"300 K": 3.2e-05, "600 K": 0.035, "900 K": 0.47}, "c": {"300 K": 6.8e-06, "600 K": 0.0038, "900 K": 0.032}}, "undoped_carriers_of_each_sign_per_cm3": {"300 K": 170000000000000.0, "600 K": 2e+17, "900 K": 2.9e+18}, "fermi_level_above_the_conduction_band_bottom_eV": {"300 K": [-0.06, 0.01, 0.13, null], "600 K": [-0.18, -0.05, 0.12, null], "900 K": [-0.21, -0.12, 0.09, null]}, "conductivity_mass_in_electron_masses": {"300 K": [0.25, 0.25, 0.28, null], "600 K": [0.27, 0.27, 0.29, null], "900 K": [0.29, 0.29, 0.31, null]}, "seebeck_mass_in_electron_masses": {"300 K": [0.52, 0.51, 0.52, null], "600 K": [0.51, 0.51, 0.48, null], "900 K": [0.48, 0.48, 0.46, null]}, "highest_power_factor_over_relaxation_time_1e10_W_per_m_K2_s": {"300 K": 6.2, "600 K": 14, "900 K": 22}, "doping_at_that_power_factor_per_cm3": {"300 K": 4e+19, "600 K": 6e+19, "900 K": 9e+19}, "seebeck_coefficient_at_that_power_factor_microvolt_per_K": {"300 K": -123, "600 K": -155, "900 K": -166}, "gap_of_these_bands_eV": 0.61}, "ground_state": {"method": "r²SCAN+rVV10", "program": "dft", "energy_above_hull_meV_per_atom": 50, "magnetic_order": "none"}, "notes_on_the_results": {"notes": ["The undoped crystal's own electrons and holes change the coefficient by 10 μV/K or more up to 10¹⁸ per cm³ at 600 K and up to 10¹⁹ at 900 K, and the second set's often at heavier doping and lower temperature too. Those values hang on the gap, and on giving electrons and holes the same relaxation time. r²SCAN usually makes a gap too narrow. HSE06 gives these bands a gap of 0.94 eV.", "The bands have a gap of 0.61 eV, against a gap of 0.65 eV without spin–orbit coupling.", "The sums count the calculated bands' states within 1.2 eV of the band edges, with BoltzTraP2's limit on the Fermi function's argument (fd._FD_XMAX) set to 60. For the second set, our script finds the mean squared velocity at each energy in bins of 0.005 meV, on up to eight randomly shifted k-meshes.", "BoltzTraP2 interpolated the bands from 419 k-points that symmetry leaves distinct, and misses further points near the edges by about 1 meV. The crystal's lattice planes lie up to 13.3 Å apart, so each k-point near a band edge was put on a line of 16 across the zone, at right angles to those planes. As a check, the sums were repeated with lines of half as many, and with a Fourier series that is smoother from one line to the next, each time with other random shifts. That changes the given tables of Seebeck coefficients and conductivities by 3% or less, with a coefficient's size taken as at least 86 μV/K and at most 500.", "A null Seebeck coefficient at one doping is where the Fermi level would lie over 0.5 eV beyond the gap, which wasn't calculated.", "The values without an axis are for grains of all orientations side by side. It can conduct under 5% as well along c as it does at best, so the coefficient there is of little use, and a few carriers of the other sign can set it.", "The remaining notes are on the crystal's structure and ground state.", "At its size, the gap in r²SCAN+rVV10 is typically 20 to 40% too narrow, by our tests, and can be under half the real one."]}, "run_times": {"this_property": ["r²SCAN single point, 2 runs (12 atoms): 10 s (25 k-points) and 15 s (100 k-points) on 4 vCPUs (AMD EPYC).", "r²SCAN single point with band energies (12 atoms, 72 k-points, bands at 57 k-points): 12 s on 16 vCPUs (AMD EPYC).", "r²SCAN single point with band energies (12 atoms, 72 k-points, bands at 20 k-points): 22 s on 4 vCPUs (AMD EPYC).", "r²SCAN+SOC single point with band energies, 4 runs (12 atoms, 64 k-points): from 51 s (bands at 18 k-points) to 2.1 min (bands at 87 k-points) on 16 vCPUs (Intel Xeon), summing to 5.6 min.", "r²SCAN+SOC single point with band energies, 2 runs (12 atoms, 64 k-points): 2.7 min (bands at 138 k-points) and 4.9 min (bands at 139 k-points) on 16 vCPUs (Intel Xeon).", "BoltzTraP2, band interpolation and Boltzmann transport, 3 runs (12 atoms, 10 bands): from 10 s (250 irreducible k-points) to 11 s (419 irreducible k-points) on 4 vCPUs (Intel Xeon), summing to 31 s.", "Together these used 3.7 vCPU-hours."]}}